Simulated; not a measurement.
{"formula": "MnZn", "space_group": "P4/nmm", "property": "optical response and colour of a metal", "method": {"name": "r²SCAN", "program": "dft", "known_error": "In our tests on 21 metals, its reflectance near 633 nm missed the measured one by 4 percentage points in the median, but by 19 to 28 in copper, TiN and AuAl₂, and in an earlier test by 38 in VN."}, "notes": ["The spectrum is that of independent particles, without local fields or spin–orbit coupling. The free electrons' damping isn't calculated, but taken as 0.1 eV. The transitions between bands are smeared by 0.1 eV, and their lifetimes, which would smooth peaks and dips, are left out.", "A reflectance is a flat surface's at normal incidence, and the colour is that of its mirror reflection in daylight. They and ε are means over polarisations. The film is free-standing and has that mean ε, and the sunlight is AM1.5G. The sphere is far smaller than the wavelength, and a value for a range is a mean over photon energy. The dip is the lowest clear local minimum from 390 to 750 nm, and its place is only rough.", "These are the figures of the magnetic order that is given, and can change much with that order. The plasma energy and colour can be far off if the moments are false.", "The lowest plasmon is taken as the first energy at which ε₁ rises through zero with an ε₂ under 2, or under 5 if that zero is sharp. The strongest peak of energy loss can lie far higher. Over 8 eV ε₁ often grazes zero, so the plasmon can be many eV wide, and another zero could have counted. Its energy hasn't been tested against measurement.", "The remaining notes are on the crystal's structure and ground state.", "r²SCAN can give a metal moments that are too large, or that the real one lacks, and can choose the wrong order.", "r²SCAN's large moments on Mn made several metals' volumes over 5% too large in our tests."], "structure": {"origin_choice": 2, "cell": {"a": 2.875, "c": 6.918}, "sites": [["Mn", "2c", 0.25, 0.25, 0.126], ["Zn", "2c", 0.25, 0.25, 0.6215]], "relaxed_in": "r²SCAN", "starting_structure": "a calculated one from the Open Quantum Materials Database"}, "values": {"unscreened_plasma_energy_of_free_electrons_eV": 5.53, "least_unscreened_plasma_energy_over_polarisations_eV": 5.33, "polarisation_of_plasmon_and_onset": "none, as they are those of the mean ε", "lowest_plasmon_eV": 13.51, "interband_onset_eV": null, "reflectance_percent": {"450 nm": 51, "550 nm": 46, "633 nm": 50, "650 nm": 52}, "permittivity_at_633_nm": {"ε1": -1.1, "ε2": 14}, "dip_in_reflectance": {"wavelength_nm": 520, "reflectance_percent": 46}, "interband_ε2": {"0.5 eV": 37, "0.75 eV": 40, "1 eV": 34, "1.25 eV": 21, "1.5 eV": 21, "2 eV": 13, "3 eV": 15, "5 eV": 9.0}, "plasmonic_quality_−ε1/ε2_at_633_nm": 0.08, "colour_CIELAB": {"L*": 74, "a*": 4, "b*": -3, "C*": 5}, "sunlight_absorbed_by_an_opaque_piece_percent": 41, "daylight_through_a_10_nm_film_percent": 30, "width_of_hyperbolic_range_eV": 0.0, "absorption_of_a_small_sphere_in_water_um2_per_um3": {"400 to 700 nm": 16, "700 to 1350 nm": 6.0}, "mean_interband_ε2_from_800_to_2500_nm": 31}, "ground_state": {"method": "r²SCAN", "program": "dft", "energy_above_hull_meV_per_atom": 48, "magnetic_order": "antiferromagnetic"}, "notes_on_the_results": {"notes": ["The free electrons' plasma energy is 5.53 eV (5.6 across c and 5.3 along c). The mean ε₁ first rises through zero at 2.03 eV, but with an ε₂ of 14 that is too damped to count as a plasmon. The lowest zero that is sharp, or has little loss, is the plasmon at 13.51 eV.", "Up to 8 eV, the mean ε₂ of the transitions between bands has local peaks of 40 at 0.7 eV, 17 at 2.7 eV and 19 at 3.9 eV. It is already over 1 at 0.3 eV, the lowest energy that is looked at, so no onset is given. A clear window, in which it stays under 1 just above the plasmon, is looked for only where the plasmon lies under 5 eV.", "At 633 nm, by axis, ε is 0.72 + 15i across c and −4.7 + 12i along c. Depending on the polarisation, it reflects 48% across c and 55% along c, a contrast of 8 points by the unrounded values.", "The absorption of a small sphere of it in water has no strong, clear peak between 0.5 and 5 eV, but rises to 60 μm² per μm³ by 5 eV. The sphere's plasmon needs ε₁ near −3.5 and a small ε₂.", "From 1.91 eV to 2.34 eV, ε₁ is negative for one polarisation and positive for another, and that is the widest of several such stretches. But to count as hyperbolic it has to be larger in size than ε₂ in both, and no such range is 0.05 eV wide. Within that stretch it comes nearest at 2.08 eV, where ε is 2.3 + 14i across c and −1.9 + 12i along c.", "The remaining notes are on the crystal's structure and ground state.", "The crystal lies 48 meV per atom above another structure of this formula, a measured one (COD 1522571) in space group Pm-3m."]}, "run_times": {"this_property": ["r²SCAN single point with independent-particle optics (4 atoms, 3,584 k-points, 1,792-point k-mesh for the optics, 57 bands, k·p interpolation between the k-points, spin-polarised): 2.2 min on 4 vCPUs (AMD EPYC)."]}}